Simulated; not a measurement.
{"formula": "Zr2Ru6B", "space_group": "Fm-3m", "property": "plasma frequency and Fermi velocity", "method": {"name": "r²SCAN", "program": "The DFT code and BoltzTraP2 26.3.1", "known_error": "In our tests on 28 metals, its plasma frequencies missed the measured ones by 13% in the median and were mostly too high, most of all in the magnets Fe and FeSn, at 1.7 and 2.6 times the measured."}, "notes": ["BoltzTraP2 interpolated the bands from 145 irreducible k-points. The sums over the Fermi surface are at 300 K, without spin–orbit coupling. The plasma frequency is Drude's, unscreened. All electrons are taken to have one mean free path λ, which isn't calculated. Correlations that make electrons heavier are left out."], "structure": {"cell": {"a": 8.024}, "sites": [["Zr", "8c", 0.25, 0.25, 0.25], ["Ru", "24e", 0.2615, 0, 0], ["B", "4a", 0, 0, 0]], "relaxed_in": "r²SCAN", "starting_structure": "a calculated one from the Alexandria database"}, "values": {"plasma_frequency_eV": 4.97, "rms_fermi_velocity_1e5_m_per_s": 3.79, "resistivity_times_mean_free_path_1e-16_ohm_m2": 8.69}, "ground_state": {"method": "r²SCAN", "program": "dft", "energy_above_hull_meV_per_atom": 66, "magnetic_order": "none"}, "notes_on_the_results": {"notes": ["On their own k-mesh, these sums have 0.94 states per eV and atom at the Fermi level."]}, "run_times": {"this_property": ["r²SCAN single point with band energies, 3 runs (9 atoms, 7×7×7 k-mesh): from 9 s (bands at 29 k-points) to 17 s (bands at 145 k-points) on 4 vCPUs (AMD EPYC), summing to 35 s.", "r²SCAN single point with band energies, 2 runs (9 atoms, 7×7×7 k-mesh, bands at 320 k-points): 11 to 12 s each on 16 vCPUs (AMD EPYC).", "BoltzTraP2, band interpolation and Boltzmann transport, 3 runs (9 atoms, 10 bands): from 8 s (29 irreducible k-points) to 10 s (145 irreducible k-points) on 4 vCPUs (AMD EPYC), summing to 26 s.", "Together these used 10 vCPU-minutes."]}}